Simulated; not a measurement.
{"formula": "Zr2TiPt4Sb4", "space_group": "I-42m", "property": "spin–orbit splittings at the band edges", "method": {"name": "r²SCAN with spin–orbit coupling", "program": "dft", "known_error": "In our tests on 11 semiconductors with no atom heavier than tellurium, r²SCAN's split-off energies were typically 5% under the measured ones (in Carrier and Wei, arXiv:cond-mat/0403409), while its gaps are usually too narrow, and its spin splittings have had only one test against measurement (Sakano et al., arXiv:1205.3005)."}, "notes": ["The bands, and so the gap, were made self-consistent with spin–orbit coupling, with no atom moved.", "Coordinates of k are in the reciprocal axes of the conventional cell."], "caution": "The crystal's structure or ground state is in some doubt; see the notes after the results.", "values": {"r²SCAN_gap_without_the_coupling_eV": 0.86, "r²SCAN_gap_with_the_coupling_eV": 0.88, "valence_top_at": "zone-boundary point k = (0.5, 0.5, 0)", "conduction_bottom_at": "zone-boundary point k = (0, 0, 1)", "valence_spin_splitting_meV": 0, "valence_spin_splitting_coefficient_α_eV_Å": 0.21, "conduction_spin_splitting_meV": 0, "conduction_spin_splitting_coefficient_α_eV_Å": 0.08}, "structure": {"cell": {"a": 6.315, "c": 12.45}, "sites": [["Zr", "4d", 0, 0.5, 0.25], ["Ti", "2a", 0, 0, 0], ["Pt", "8i", 0.2294, 0.2294, 0.127], ["Sb", "4c", 0, 0.5, 0], ["Sb", "4e", 0, 0, 0.2682]], "relaxed_in": "r²SCAN", "starting_structure": "a calculated one from the Open Quantum Materials Database"}, "ground_state": {"method": "r²SCAN", "program": "dft", "energy_above_hull_meV_per_atom": 4, "magnetic_order": "none"}, "notes_on_the_results": {"notes": ["Without the coupling, neither edge is a threefold level that lies clear of the other bands, so no split-off energy is given.", "Spins at the valence edge: the band's two branches lie within 1 meV of each other. Near the zone-boundary point k = (0.5, 0.5, 0) they part by 2αk, with a linear coefficient α of 0.21 eV Å along [1 1 0], 0.12 along [1 −1 0], and next to nothing at right angles to both. The spins turn the opposite way to k as k goes round the point, in Dresselhaus's pattern. Their component along any one axis makes up at most 77% of their squared length, with each direction of k weighted by its splitting squared. The points that are equivalent to it, or nearly, have other axes, and over them all the share is 50%. Rashba's pattern makes up 8% of the spins' squared length, with the same weights.", "Spins at the conduction edge: the band's two branches lie within 1 meV of each other. Near the zone-boundary point k = (0, 0, 1) they part by 2αk, with a linear coefficient α of 0.08 eV Å across [0 0 1] and next to nothing along it. The spins turn the opposite way to k as k goes round the point, in Dresselhaus's pattern. Their component along any one axis makes up at most 50% of their squared length, with each direction of k weighted by its splitting squared. Rashba's pattern makes up 0% of the spins' squared length, with the same weights.", "The remaining notes are on the crystal's structure and ground state.", "Without spin–orbit coupling, a narrow gap in r²SCAN of a compound of Sb, Te, Hg or Tl can be too wide as well as too narrow."]}, "run_times": {"this_property": ["r²SCAN+SOC single point with band energies (11 atoms, 36 k-points, with a search for the band edges over many further k-points): 56 s on 16 vCPUs (AMD EPYC)."]}}